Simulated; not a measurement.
{"formula": "NbS2Cl2", "space_group": "C2/m", "property": "dielectric response", "method": {"name": "r²SCAN perturbation theory for the field, and r²SCAN+rVV10 finite displacements for the vibrations, at 0 K", "program": "dft", "known_error": "In our tests against measurements, in r²SCAN, electronic permittivities over 5, in transition metals' compounds, were typically 16% too high (12 crystals), and static ones under 20 in those compounds were 13% off (10, mostly measured at room temperature)."}, "notes": ["The indices and the reflectance, at normal incidence, hold well below the gap and above the vibrations, and the polarisability is by Clausius and Mossotti's relation. A single permittivity is a mean over directions, and the single index and the reflectance follow from the mean electronic permittivity. The principal indices are listed lowest first, and the birefringence is their spread.", "Tensors have x along a and y in the plane of a and b, and a Born tensor is that of the atom at its site's listed position, with a row for each direction of the field. An element's sites are numbered in the structure's order.", "The listed frequencies are harmonic, at Γ and transverse, with each degenerate set given once. Stability away from Γ wasn't calculated.", "The remaining notes are on the crystal's structure and ground state.", "The gap in r²SCAN+rVV10 is typically 20 to 30% too narrow, by our tests."], "values": {"static_permittivity": 6.35, "electronic_permittivity": 5.14, "ionic_permittivity": 1.21, "refractive_index": 2.27, "principal_refractive_indices": [2.026, 2.311, 2.443], "birefringence": 0.417, "reflectance_below_the_gap": 0.15, "electronic_polarisability_Å3_per_formula_unit": 15.0, "static_permittivity_tensor": [[7.42, 0, -0.1], [0, 7.3, 0], [-0.1, 0, 4.33]], "electronic_permittivity_tensor": [[5.34, 0, 0.01], [0, 5.97, 0], [0.01, 0, 4.11]], "born_charges_e": [{"site": "Nb", "mean": 2.34, "tensor": [[2.94, 0, 0.03], [0, 2.83, 0], [0.04, 0, 1.26]]}, {"site": "S1", "mean": -0.11, "tensor": [[0.04, 0, -0.27], [0, -0.11, 0], [0.18, 0, -0.25]]}, {"site": "S2", "mean": -0.11, "tensor": [[-0.31, 0, -0.03], [0, -0.06, 0], [-0.5, 0, 0.04]]}, {"site": "Cl", "mean": -1.06, "tensor": [[-1.34, -0.82, 0.14], [-0.88, -1.33, -0.24], [0.14, -0.1, -0.52]]}], "infrared_active_frequencies_cm-1": [116, 160, 181, 209, 229, 233, 254, 287, 315, 356, 373, 593], "permittivity_that_each_adds": [0.01, 0.17, 0.0, 0.04, 0.04, 0.47, 0.04, 0.29, 0.07, 0.04, 0.02, 0.01], "other_optical_frequencies_cm-1": [95, 136, 150, 155, 174, 214, 242, 244, 255, 283, 306, 314, 335, 336, 599], "highest_polar_longitudinal_frequency_cm-1": 595}, "structure": {"cell": {"a": 6.258, "b": 11.107, "c": 6.666, "beta": 110.84}, "sites": [["Nb", "4g", 0, 0.129, 0], ["S", "4i", 0.1513, 0, 0.326], ["S", "4i", 0.3448, 0, 0.1413], ["Cl", "8j", 0.2235, 0.2075, 0.769]], "relaxed_in": "r²SCAN+rVV10", "starting_structure": "a measured one from the Crystallography Open Database"}, "ground_state": {"method": "r²SCAN+rVV10", "program": "dft", "energy_above_hull_meV_per_atom": 0, "magnetic_order": "none"}, "notes_on_the_results": {"notes": ["Light that passes straight through the layers has indices of 2.311 and 2.443, which differ by 0.131.", "For a field straight across the layers the static permittivity is 4.33. Of the 1.21 that the ions add to the mean permittivity, 0.47 comes from the vibration at 233 cm⁻¹ (kinetic energy 80% Cl and 11% Nb), 0.29 from that at 287 cm⁻¹ (84% Cl) and 0.17 from that at 160 cm⁻¹ (49% Cl, 32% S and 19% Nb). The polar vibrations' mean frequency, weighted by what each adds and taken over inverse squares, is 230 cm⁻¹.", "The lowest optical vibration's kinetic energy is 56% S and 44% Cl, and the highest one's 99% S.", "The structure's symmetry forbids piezoelectricity."]}, "run_times": {"this_property": ["r²SCAN+rVV10 finite-difference Γ-point phonons with their ground state (10 atoms, 80 k-points): 3.8 min on 4 vCPUs (Intel Xeon Platinum 8259CL).", "r²SCAN DFPT permittivity and Born charges with their ground state (10 atoms, 80 k-points, further k-points of its own for the field's response): 7 s on 16 vCPUs (AMD EPYC).", "Together these used 17 vCPU-minutes."]}}